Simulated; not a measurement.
{"formula": "RbEuIrH6", "space_group": "F-43m", "property": "Mössbauer parameters", "of": {"nucleus": "193Ir"}, "method": {"name": "r²SCAN", "program": "dft", "known_error": "In our tests its isomer shifts missed 7 measured ones by 0.12 mm/s on average, of a range of 2.5, but none was in an alloy."}, "notes": ["The parameters are for atoms at rest. They are calculated with harder PAW data than usual. Velocities are for the γ ray of 73 keV.", "The hyperfine field rests on the calculated magnetic order, leaves out its orbital and dipolar parts, which can be as large, and isn't given as a value. It has hardly been tested at this nucleus, and may be several times off.", "The isomer shift is against Ir metal, from the density at the nucleus by a straight line that is fitted to the measured shifts of 7 sites. So few sites make the known error itself unsure, and five of them are complex ions, which we calculated in salts of our own choice.", "The line was fitted to shifts from −2.26 to +0.26 mm/s, so one outside that range may be further off.", "The values leave out spin–orbit coupling.", "The remaining notes are on the crystal's structure and ground state.", "r²SCAN can make the volume of a compound of divalent Eu 5% too small.", "r²SCAN puts europium's filled 4f states too high, so the real gap may be much wider than r²SCAN's.", "With spin–orbit coupling a gap in r²SCAN is usually too narrow, so it needn't be nearer the real one than the gap without.", "r²SCAN can choose the wrong magnetic order, or give one to a crystal that really has none."], "values": {"sites": {"Ir": {"isomer_shift_mm_per_s": 0.36, "quadrupole_splitting_mm_per_s": 0, "contact_hyperfine_field_T": null}}}, "structure": {"cell": {"a": 7.87}, "sites": [["Rb", "4a", 0, 0, 0], ["Eu", "4b", 0.5, 0.5, 0.5], ["Ir", "4c", 0.25, 0.25, 0.25], ["H", "24g", 0.0368, 0.25, 0.25]], "relaxed_in": "r²SCAN", "starting_structure": "a calculated one, made by putting other elements into a structure from the Materials Project or the Crystallography Open Database and relaxing it with the learned potential PET-OMat"}, "ground_state": {"method": "r²SCAN", "program": "dft", "energy_above_hull_meV_per_atom": 10, "magnetic_order": "ferromagnetic"}, "notes_on_the_results": {"notes": ["At Ir the calculation gives a contact hyperfine field of −12.4 T, counted as positive along the crystal's net spin moment.", "By Löwdin's projections, Ir's d orbitals hold 8.05 electrons. These counts move charge from anions to cations, so they compare only between sites with like neighbours, and to about 0.03 electron."]}, "run_times": {"this_property": ["r²SCAN single point with electric field gradients (9 atoms, 8×8×8 k-mesh, spin-polarised, 800 eV cutoff): 60 s on 4 vCPUs (Intel Xeon).", "r²SCAN single point (9 atoms, 8×8×8 k-mesh, spin-polarised): 20 s on 4 vCPUs (Intel Xeon).", "Together these used 5.3 vCPU-minutes."]}}